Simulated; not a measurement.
{"formula": "SrLaNi2P2", "space_group": "P-3m1", "property": "Bader charges", "method": {"name": "r²SCAN, with Bader's analysis of the density", "program": "our DFT code", "known_error": "In our tests on over 100 crystals, our DFT code's and VASP's mean charges of an element differed by 0.01 e in the median, and by about 0.3 e at most, in perchlorates, where our DFT code's match a calculation with all the electrons."}, "notes": ["A Bader charge is not an oxidation state: in a salt it's usually smaller, and in an alloy it also counts how the atoms share the space.", "Our own script averages the atoms' charges, and gives any maximum of the density on a bond between two like atoms of a non-metal or metalloid to those atoms.", "Electrons between the atoms, as in an electride, count as an atom's unless the density has a maximum there."], "values": {"mean_charges_e": {"Sr": 1.39, "La": 1.57, "Ni": -0.27, "P": -1.21}, "mean_basin_volumes_Å3": {"Sr": 18.3, "La": 20.6, "Ni": 16.0, "P": 23.1}}, "structure": {"cell": {"a": 3.967, "c": 8.591}, "sites": [["Sr", "1a", 0, 0, 0], ["La", "1b", 0, 0, 0.5], ["Ni", "2d", "1/3", "2/3", 0.2613], ["P", "2d", "1/3", "2/3", 0.7441]], "relaxed_in": "r²SCAN", "starting_structure": "a calculated one from the Open Quantum Materials Database"}, "ground_state": {"method": "r²SCAN", "program": "our DFT code", "energy_above_hull_meV_per_atom": 16, "magnetic_order": "none"}, "run_times": {"this_property": ["Our DFT code, r²SCAN single point with Bader charges (6 atoms, 882 k-points): 19 s on 4 vCPUs (AMD EPYC)."]}}